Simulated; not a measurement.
{"formula": "Sr2Sn", "space_group": "Pnma", "property": "point defect", "of": {"defect": "N on Sn's site"}, "method": {"name": "HSE06 supercell at one k-point, with the atoms held where r²SCAN left them after a search in PBEsol, and corrected for its size", "program": "VASP 6.6.1, with our DFT code for the band gap and the permittivities, our DFT code for the step to the valence-band top, and pydefect 0.10.1 for the correction", "known_error": "Twenty donors' levels were 0.13 eV from measured ones on average, but the eight deeper than 0.1 eV were 0.3 off and the worst 1.2. Any check of this hybrid's levels against measurement, here or in the notes, used r²SCAN's step from the supercell's highest filled level to the valence-band top. None was repeated with the hybrid's own step, which is used here. That step is calculated in our DFT code, and is taken to be the same in VASP."}, "notes": ["Charges from +1 to −3 were calculated, in a supercell of 48 atoms whose images lie 13.2 Å apart. There, at one mean-value k-point, away from Γ, VASP relaxed 22 defect structures with PBEsol, and then, with r²SCAN, the best at each charge that the defect held. A relaxation stops, often at its first step in the second functional, once it is predicted to gain under 4 meV more in the first or 8 meV in the second, and that gain is counted. One that runs out of steps may have up to 50 meV left. The size correction (after Kumagai and Oba) uses a static permittivity of 21 to 25 by axis, from our DFT code's perturbation theory with r²SCAN. That functional gives this crystal a direct gap of only 0.52 eV, so the permittivity is a rough one, from a coarse k-mesh that avoids the points of high symmetry."], "caution": "The crystal's structure or ground state is in some doubt; see the notes after the results.", "values": {"host_band_gap_eV": 0.59, "stable_charges": [1, 0], "transition_levels": [{"charges": "+1/0", "above_valence_band_eV": 0.34, "below_conduction_band_eV": 0.25}]}, "structure": {"cell": {"a": 8.462, "b": 5.377, "c": 10.102}, "sites": [["Sr", "4c", 0.0205, 0.25, 0.1793], ["Sr", "4c", 0.1544, 0.25, 0.5745], ["Sn", "4c", 0.2518, 0.25, 0.8941]], "relaxed_in": "r²SCAN", "starting_structure": "a measured one from the Crystallography Open Database"}, "ground_state": {"method": "r²SCAN", "program": "our DFT code", "energy_above_hull_meV_per_atom": 0, "magnetic_order": "none"}, "notes_on_the_results": {"notes": ["VASP then ran HSE06 on four of the defect's structures and on the perfect cell, with the atoms held. Those are the states that were stable in r²SCAN or might become so, and the hybrid hasn't tested any other charge. The valence-band top is the perfect cell's highest level, moved by HSE06's own step from its k-point to the true top, and the gap of 0.6 eV is HSE06's by our DFT code. These values leave out spin–orbit coupling, which narrows the ground state's gap by 0.02 eV. The step from the perfect cell's highest filled level to the valence-band top is 0.13 eV, by two HSE06 runs in our DFT code on r²SCAN's structures: the perfect supercell at its one k-point, and the crystal's own cell on a k-mesh. Having only one k-point shifts that level, usually downwards through the exact exchange, and counting the step from it cancels that error.", "As the Fermi level rises through the gap, the defect's charge goes from +1 to 0. (+1/0) lies 0.34 eV above the valence-band top and 0.25 eV below the conduction-band bottom. No negative state was found to be stable in the gap (though the crossing (0/−1) lies only 0.13 eV inside the conduction band).", "Counting from the valence-band top, the study from r²SCAN's energies, in the same gap, has (+1/0) at 0.34 eV.", "At a charge of +1, it has 5 Sr at 2.49 to 2.57 Å, where Sn had 9 Sr at 3.33 to 3.96 Å (of which 5 Sr are now 5.28 to 5.44 Å away), and lies 2.2 Å off the site. At a charge of 0, with one unpaired electron, it has 5 Sr at 2.45 to 2.55 Å, where Sn had 9 Sr at 3.33 to 3.96 Å (of which 5 Sr are now 5.29 to 5.53 Å away), and lies 2.3 Å off the site.", "At a charge of +1 and 0 it has moved so far that it is really an interstitial beside a vacancy. Only the nearest neighbours are listed, so longer bonds may be left out.", "The remaining notes are on the crystal's structure and ground state.", "Learned potentials relaxed some other structures of this formula and put them higher, and DFT didn't calculate them, so one may still be lower.", "At its size, the gap in r²SCAN is typically 20 to 40% too narrow, by our tests, and can be under half the real one."]}, "run_times": {"this_property": ["Our DFT code, r²SCAN single point, 2 runs (12 atoms): 14 s (24 k-points) and 25 s (90 k-points) on 4 vCPUs (Intel Xeon).", "Our DFT code, HSE06 single point with band energies (12 atoms, 32 k-points, bands at 2 k-points): 91 s on 32 vCPUs (AMD EPYC).", "Our DFT code, r²SCAN single point with band energies (12 atoms, 54 k-points, bands at 4 k-points): 20 s on 4 vCPUs (Intel Xeon).", "Our DFT code, r²SCAN DFPT permittivity and Born charges with their ground state (12 atoms, 24 k-points): 2.7 min on 16 vCPUs (AMD EPYC).", "Our DFT code, r²SCAN DFPT Γ-point phonons with their ground state (12 atoms, 24 k-points): 6.1 min on 16 vCPUs (AMD EPYC).", "pydefect, finite-size charge corrections, 26 runs: 2 to 3 s each on 4 vCPUs (AMD EPYC), summing to 63 s.", "Our DFT code, HSE06 single point of the perfect supercell for the step to the valence-band top (48 atoms, 1 k-point): 33 s on 16 vCPUs (Intel Xeon).", "Our DFT code, HSE06 single point with band edges for the step to the valence-band top (12 atoms, 45 k-points): 24 s on 16 vCPUs (Intel Xeon).", "Its runs, timed or not, include those on the perfect crystal, and the semilocal search for the defect's structures."]}}